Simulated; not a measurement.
{"formula": "Pd2Si", "space_group": "P4/nmm", "property": "relaxed structure and formation energy", "method": {"name": "r²SCAN", "program": "dft", "known_error": "On alloys and other crystals with few anions or none in our tests, it missed measured formation enthalpies by 0.05 eV per atom and volumes by 1.5% on average. Its competing phases and elements may have used one too. Put on one zero, their energies agreed within 0.13 meV per atom in nine of ten, but about one magnetic run in fifty ended in another state."}, "notes": ["A learned potential took the relaxation's first steps, and DFT finished it. No distortion of lower symmetry was looked for, except any that an order of spins or orbitals brings, so the crystal may be unstable against one.", "The hull is built from a list of measured and predicted phases of these elements, in the same method. Most of those were relaxed by a learned potential and then loosely by DFT, which in a few left the potential's cell as it was.", "In our tests the cohesive energies of 22 transition metals missed by 0.4 eV per atom on average, and a compound carries its elements' errors in proportion.", "The states at the Fermi level are averaged over about 0.1 eV.", "A label such as Pd1 counts that element's sites, in the structure's order.", "The formation energy is relative to fcc Pd (ferromagnetic in r²SCAN, unlike the real metal; the moments lower it by about 10 meV per atom) and diamond Si."], "values": {"formation_energy_eV_per_atom": -0.621, "energy_above_hull_meV_per_atom": 62, "cohesive_energy_eV_per_atom": 4.91, "band_gap_eV": 0.0, "states_at_fermi_level_per_eV_per_atom": 0.13, "unenhanced_sommerfeld_coefficient_mJ_per_K2_per_mol_of_atoms": 0.3, "density_g_per_cm3": 9.14, "volume_Å3_per_atom": 14.6, "magnetic_order": "none", "dimensions_of_bonding": 3, "is_polar": false, "nearest_neighbours_Å": {"Pd–Si": 2.31}, "neighbours": {"Pd1": "4 Si at 2.45 Å and 8 Pd (4 at 2.66 and 4 at 2.99 Å) [cuboctahedron]", "Pd2": "5 Si (1 at 2.31 and 4 at 2.76 Å) and 8 Pd (4 at 2.99 and 4 at 3.08 Å)", "Si": "9 Pd (1 at 2.31, 4 at 2.45 and 4 at 2.76 Å)"}, "shortest_distances_of_other_pairs_Å": {"Si–Si": 3.76}, "lowest_mixture_of_other_formulas": [{"formula": "Pd5Si2", "space_group": "C2/c", "share_of_atoms": 0.718, "formation_energy_eV_per_atom": -0.599, "structure_is_from": "Alexandria"}, {"formula": "Pd6Si5", "space_group": "P2_1/m", "share_of_atoms": 0.282, "formation_energy_eV_per_atom": -0.533, "structure_is_by_analogy": true}], "energy_above_that_mixture_meV_per_atom": -41}, "measured": ["Measured on Pd2Si (P-62m): Sommerfeld coefficient 0.553 mJ/(K²·mol of atoms) (low-temperature specific heat).", "Measured on Pd2Si (P-62m): band gap 0 eV (a metal, no gap).", "Measured on Pd2Si (P-62m): density 9.6 g/cm³.", "Measured on Pd2Si (P-62m): density 9.59 g/cm³.", "Measured on Pd2Si (hexagonal, large cell, P-62m): density 9.46 g/cm³.", "Measured on Pd2Si (P-62m): formation enthalpy -240 kJ/mol (298 K).", "Measured on Pd2Si (P-62m): formation enthalpy -240 kJ/mol, or -0.828 eV/atom (298 K).", "Measured on SiPd2 (P-62m): volume 13.94 Å³/atom (diffraction)."], "structure": {"origin_choice": 2, "cell": {"a": 3.756, "c": 6.209}, "sites": [["Pd", "2a", 0.75, 0.25, 0], ["Pd", "2c", 0.25, 0.25, 0.375], ["Si", "2c", 0.25, 0.25, 0.7465]], "relaxed_in": "r²SCAN", "before_relaxation": {"source": "a calculated one from the Alexandria database", "space_group": "P4/nmm", "origin_choice": 2, "cell": {"a": 3.78, "c": 6.277}, "sites": [["Pd", "2a", 0.75, 0.25, 0], ["Pd", "2c", 0.25, 0.25, 0.3745], ["Si", "2c", 0.25, 0.25, 0.7458]]}}, "notes_on_the_results": {"notes": ["The crystal lies 62 meV per atom above another structure of this formula, a measured one (COD 9017376) in space group P-62m. That structure has a formation energy of −0.683 eV per atom and 14.1 Å³ per atom, and is listed with 9 atoms in its primitive cell. On its own mesh of k-points, that structure's gap is zero in r²SCAN.", "No lower state came from starting with parallel spins."]}, "run_times": {"relaxation_and_ground_state": ["The learned potential PET-MAD, first guess at the structure, which DFT may not use (6 atoms): 16 s on 4 vCPUs (AMD EPYC).", "r²SCAN single point, 5 runs (6 atoms): from 3 s (384 k-points, light settings) to 11 s (968 k-points) on 4 vCPUs (AMD EPYC), summing to 31 s.", "r²SCAN relaxation (6 atoms, 392 k-points, 5 steps): 11 s on 4 vCPUs (AMD EPYC).", "r²SCAN single point with band energies (6 atoms, 512 k-points, bands at 233 k-points): 15 s on 4 vCPUs (AMD EPYC).", "Together these used 4.9 vCPU-minutes."]}}